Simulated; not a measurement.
{"conductor": "Rh (fcc)", "boundary": "Σ3 (112)[1-10] symmetric tilt boundary", "disorientation_deg": 60, "series": ["The resistance of grain boundaries in Rh (fcc): symmetric tilt about [1-10]", "The resistance of grain boundaries in Rh (fcc): symmetric tilt about [-111]", "The resistance of grain boundaries in Rh (fcc): the misorientation of the (111) twin, on other planes through [1-10]", "The resistance of the Σ3 (112)[1-10] symmetric tilt boundary in cubic conductors"], "method": "Landauer transmission at zero bias between two semi-infinite perfect crystals, from plane-wave PAW DFT in our DFT code, in r²SCAN, PBEsol and LAK (the meta-GGA of Lebeda, Aschebrock and Kümmel), all on one structure. The junction's potential comes from a slab of 62 atoms, with about 15 Å or more of each crystal, k-points that span 38 Å or more, a Gaussian smearing of 0.1 eV and no search for lower electronic states. The program then solved that slab again with Fermi–Dirac occupations at 300 K, on k-points that it chose for an error of 1% in the resistance (105 inequivalent ones in r²SCAN, where the table of runs counts the first run's). Each crystal's potential comes from a bulk run of its own. The plane waves fade out smoothly around 450 eV in r²SCAN, 360 eV in PBEsol and 570 eV in LAK. The conductance per area, G, is averaged over the electrons' energies at 300 K, with the atoms at rest, and is summed over 803 inequivalent k-points in r²SCAN, which the program refined. With G₁ and G₂ the perfect crystals' ballistic conductances, the specific resistance is 1/G − (1/G₁ + 1/G₂)/2, a formula that takes the arriving electrons' directions to be randomised. 1 fΩ m² is 10⁻¹⁵ Ω m².", "structure_found_by": "The clean boundary is flat, ordered and at 0 K. 2,551 trials on interatomic potentials, ranked by the learned potential PET-MAD, proposed its forms. r²SCAN relaxed the best in a periodic bicrystal, whose boundaries are about 13 Å apart, and this is the lowest that ended soundly, or the simplest that ties with it. It was then set between two perfect crystals at r²SCAN's lattice, which were held at the offset of that bicrystal's grains, and r²SCAN relaxed the 19 Å between them again, in a slab with about 7 Å or more of each.", "tests": "On 15 ordered grain boundaries in 11 conductors, 25 Å of each crystal in the slab changed the resistance by at most 0.5%. Relaxing a region about 10 Å thicker around each of those boundaries changed its resistance by at most 2%. As a second code, SIESTA with TBtrans repeated 200 of our smaller ordered boundaries in PBEsol, on the same structures and by the same formula. Of those, 95 had a guest, and 183 were drawn at random. It gave no result on 2 more. Our DFT code's whole resistance differed from SIESTA's by a median 1.3%, and by at most 20%.", "lab_check": "This method missed its lab check. As a share of what measured polycrystals show for each boundary crossed, which is itself uncertain by up to twofold, the median resistance of clean coincidence boundaries was about 90% in Al, 20% in Cu and 20% in Ni. Against less certain measurements it was about 50% in Au and 80% in Mo. Aluminium's coherent twin resisted 9 times as much as in its one measurement, in each of two programs. Earlier studies by this method missed too, as real boundaries in bulk metals resisted more than the calculated ones.", "results": {"r²SCAN": {"specific_resistance_fOhm_m2": 0.368, "conductance_per_fOhm_m2": 1.25, "perfect_crystal's_ballistic_conductance_per_fOhm_m2": 2.31, "percent_of_channels_reflected": 46.0, "program's_estimate_of_the_k_sum's_error_in_the_conductance_percent": 0.7}, "PBEsol": {"specific_resistance_fOhm_m2": 0.386, "conductance_per_fOhm_m2": 1.218, "perfect_crystal's_ballistic_conductance_per_fOhm_m2": 2.3, "percent_of_channels_reflected": 47.0, "program's_estimate_of_the_k_sum's_error_in_the_conductance_percent": 0.8}, "LAK": {"specific_resistance_fOhm_m2": 0.348, "conductance_per_fOhm_m2": 1.288, "perfect_crystal's_ballistic_conductance_per_fOhm_m2": 2.33, "percent_of_channels_reflected": 44.8, "program's_estimate_of_the_k_sum's_error_in_the_conductance_percent": 0.8}}, "range_across_methods_as_percent_of_their_mean": 10.4, "resistivity_that_one_such_boundary_across_a_line_every_10_nm_would_add_uOhm_cm": {"r²SCAN": 3.68, "PBEsol": 3.86, "LAK": 3.48}, "copper_calculated_likewise": {"boundary": "Σ3 (112)[1-10] symmetric tilt boundary", "specific_resistance_fOhm_m2": {"r²SCAN": 0.105, "PBEsol": 0.104, "LAK": 0.109}, "this_boundary's_over_that": {"r²SCAN": 3.5, "PBEsol": 3.7, "LAK": 3.2}}, "the_boundary": {"about": "In r²SCAN, for the clean boundary in the periodic bicrystal. A bond joins atoms within 3.24 Å. An atom is disturbed if its neighbours lie, as a root mean square, over a tenth of the shortest bond from their places in either grain.", "lattice_constants_A": [3.801, 3.801, 3.801], "energy_J_m2": 0.969, "excess_volume_A3_per_A2": 0.21, "repeat's_area_A2": 17.7, "the_boundary's_plane_is": "a glide plane", "disturbed_atoms_per_nm2": 33.9, "net_bonds_missing_per_nm2": 22.6, "shortest_distances_A": {"bicrystal": {"Rh–Rh": 2.59}, "bulk": {"Rh–Rh": 2.69}}}, "its_electrons": {"method": "r²SCAN", "percent_reflected_at_0.15_eV_below_the_Fermi_level_at_it_and_0.15_eV_above": [47, 46, 44], "least_and_most_Bader_charge_e": {"between_the_crystals": {"Rh": [-0.02, 0.01]}, "in_the_lower_crystal": {"Rh": 0.0}}}, "structure": {"repeat_in_the_plane_A": [[2.6874, 0.0, 0.0], [0.0, 6.5829, 0.0]], "lower_crystal": {"fills_the_heights_below_A": 3.206, "vectors_A": [[-2.6874, 0.0, 0.0], [0.0, -6.5829, 0.0], [1.3437, -2.1943, 0.7758]], "atoms_A": [["Rh", 2.016, 6.034, 5.922]]}, "atoms_between_A": [["Rh", 0.672, 6.032, 3.609], ["Rh", 2.016, 3.838, 4.363], ["Rh", 0.672, 1.642, 5.142], ["Rh", 2.016, 6.035, 5.945], ["Rh", 0.672, 3.836, 6.685], ["Rh", 2.016, 1.645, 7.468], ["Rh", 0.672, 6.041, 8.276], ["Rh", 2.016, 3.852, 8.984], ["Rh", 0.672, 1.643, 9.803], ["Rh", 2.016, 6.058, 10.644], ["Rh", 0.672, 3.835, 11.275], ["Rh", 2.016, 1.708, 12.084], ["Rh", 2.016, 4.999, 13.154], ["Rh", 0.672, 0.544, 13.963], ["Rh", 2.016, 2.767, 14.594], ["Rh", 0.672, 4.935, 15.434], ["Rh", 2.016, 0.56, 16.254], ["Rh", 0.672, 2.749, 16.962], ["Rh", 2.016, 4.936, 17.77], ["Rh", 0.672, 0.545, 18.552], ["Rh", 2.016, 2.743, 19.293], ["Rh", 0.672, 4.933, 20.096], ["Rh", 2.016, 0.546, 20.875], ["Rh", 0.672, 2.741, 21.629]], "upper_crystal": {"fills_the_heights_above_A": 22.032, "vectors_A": [[2.6874, 0.0, 0.0], [0.0, 6.5829, 0.0], [-1.3437, 2.1943, 0.7758]], "atoms_A": [["Rh", 0.672, 0.549, 18.54]]}}, "run_times": ["r²SCAN relaxation between two leads, in our DFT code (42 atoms): 49 s on 16 vCPUs (AMD EPYC).", "r²SCAN transmission in our DFT code (62 atoms): 620 s on 32 vCPUs (AMD EPYC).", "PBEsol transmission in our DFT code (62 atoms): 548 s on 32 vCPUs (AMD EPYC).", "LAK transmission in our DFT code (62 atoms): 967 s on 32 vCPUs (AMD EPYC)."]}